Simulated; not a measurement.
{"formula": "Ca7Si3N2", "space_group": "P2/m", "property": "plasma frequency and Fermi velocity", "method": {"name": "r²SCAN", "program": "The DFT code and BoltzTraP2 26.3.1", "known_error": "In our tests on 28 metals, its plasma frequencies missed the measured ones by 13% in the median and were mostly too high, most of all in the magnets Fe and FeSn, at 1.7 and 2.6 times the measured."}, "notes": ["BoltzTraP2 interpolated the bands from 592 irreducible k-points. The sums over the Fermi surface are at 300 K, without spin–orbit coupling. The plasma frequency is Drude's, unscreened. All electrons are taken to have one mean free path λ, which isn't calculated. Correlations that make electrons heavier are left out."], "values": {"plasma_frequency_eV": 2.06, "rms_fermi_velocity_1e5_m_per_s": 4.45, "resistivity_times_mean_free_path_1e-16_ohm_m2": 58.6, "lowest_plasma_frequency_eV": 0.72, "highest_plasma_frequency_eV": 2.84, "resistivity_times_mean_free_path_along_best_axis_1e-16_ohm_m2": 34.7, "resistivity_times_mean_free_path_along_worst_axis_1e-16_ohm_m2": 300}, "structure": {"cell": {"a": 4.751, "b": 4.775, "c": 11.877, "beta": 100.37}, "sites": [["Ca", "1a", 0, 0, 0], ["Ca", "2m", 0.1902, 0, 0.402], ["Ca", "2m", 0.4116, 0, 0.8049], ["Ca", "2n", 0.0881, 0.5, 0.1907], ["Si", "1e", 0.5, 0.5, 0], ["Si", "2n", 0.3393, 0.5, 0.5695], ["N", "2m", 0.0932, 0, 0.2092]], "relaxed_in": "r²SCAN", "starting_structure": "a calculated one from the Alexandria database"}, "ground_state": {"method": "r²SCAN", "program": "dft", "energy_above_hull_meV_per_atom": 80, "magnetic_order": "none"}, "notes_on_the_results": {"notes": ["The plasma frequency is 2.84 eV along a, 2.05 along b and 0.72 normal to the ab plane, with a root mean square of 2.06. On their own k-mesh, these sums have 0.18 states per eV and atom at the Fermi level.", "The resistivity times λ is 34.7 × 10⁻¹⁶ Ω m² along a, 52.5 along b and 300 normal to the ab plane, with a harmonic mean of 58.6."]}, "run_times": {"this_property": ["r²SCAN single point with band energies, 5 runs (12 atoms, 168 k-points): from 13 s (bands at 88 k-points) to 18 s (bands at 320 k-points) on 16 vCPUs (AMD EPYC), summing to 75 s.", "BoltzTraP2, band interpolation and Boltzmann transport, 3 runs (12 atoms, 4 bands): from 2 s (88 irreducible k-points) to 4 s (592 irreducible k-points) on 4 vCPUs (AMD EPYC), summing to 9 s.", "Together these used 21 vCPU-minutes."]}}